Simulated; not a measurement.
{"formula": "CsKRhCl6", "space_group": "P312", "property": "relaxed structure and formation energy", "method": {"name": "r²SCAN+rVV10", "program": "dft"}, "notes": ["A learned potential took the relaxation's first steps, and DFT finished it. No distortion of lower symmetry was looked for, except any that an order of spins or orbitals brings, so the crystal may be unstable against one.", "The hull is built from a list of measured and predicted phases of these elements, in the same method. Most of those were relaxed by a learned potential and then loosely by DFT, which in a few left the potential's cell as it was.", "In our tests the cohesive energies of 22 transition metals missed by 0.4 eV per atom on average, and a compound carries its elements' errors in proportion.", "The formation energy is relative to bcc Cs, bcc K, fcc Rh and Cl₂ molecules.", "Our list of phases has no other structure of this formula, so none was compared.", "Its gap is called direct or indirect in the zone of the magnetic cell, which is twice as large as the crystal's primitive cell and folds its bands.", "Without a U, the gap in r²SCAN+rVV10 of a compound with moments on an open d shell can be several times too narrow.", "The calculation leaves out spin–orbit coupling, which is strong on Rh, and can change or remove the moments, and with them the order and any gap.", "r²SCAN+rVV10 can choose the wrong magnetic order, or give one to a crystal that really has none."], "structure": {"cell": {"a": 7.4, "c": 6.505}, "sites": [["Cs", "1a", 0, 0, 0], ["K", "1d", "1/3", "2/3", 0.5], ["Rh", "1f", "2/3", "1/3", 0.5], ["Cl", "6l", 0.4121, 0.0754, 0.7068]], "relaxed_in": "r²SCAN+rVV10", "before_relaxation": {"source": "a calculated one from the Alexandria database", "space_group": "P312", "cell": {"a": 7.44, "c": 6.972}, "sites": [["Cs", "1a", 0, 0, 0], ["K", "1d", "1/3", "2/3", 0.5], ["Rh", "1f", "2/3", "1/3", 0.5], ["Cl", "6l", 0.4112, 0.0761, 0.6968]]}}, "values": {"formation_energy_eV_per_atom": -1.405, "energy_above_hull_meV_per_atom": 130, "cohesive_energy_eV_per_atom": 3.12, "band_gap_eV": 0.32, "gap_is_direct": true, "least_direct_gap_eV": 0.32, "density_g_per_cm3": 2.62, "volume_Å3_per_atom": 34.28, "magnetic_order": "antiferromagnetic", "kind_of_order_is_decided_in_this_method": true, "net_moment_μB_per_formula_unit": 0.0, "dimensions_of_bonding": 3, "is_polar": false, "nearest_neighbours_Å": {"Rh–Cl": 2.33, "K–Cl": 3.09, "Cs–Cl": 3.4}, "neighbours": {"Cs": "6 Cl at 3.40 Å [CsCl₆ octahedron, angles 78 to 101°]", "K": "6 Cl at 3.09 Å", "Rh": "6 Cl at 2.33 Å [RhCl₆ octahedron]", "Cl": "1 Rh at 2.33 Å, 1 K at 3.09 Å and 1 Cs at 3.40 Å"}, "lowest_mixture_of_other_formulas": [{"formula": "Cs2RhCl6", "space_group": "Fm-3m", "share_of_atoms": 0.5, "formation_energy_eV_per_atom": -1.568, "structure_is_by_analogy": true}, {"formula": "K2RhCl6", "space_group": "Fm-3m", "share_of_atoms": 0.5, "formation_energy_eV_per_atom": -1.501, "structure_is_from": "Alexandria"}], "energy_above_that_mixture_meV_per_atom": 130}, "notes_on_the_results": {"on_the_method": {"known_error": "On compounds with a large volume per atom in our tests, it missed measured formation enthalpies by 0.06 eV per atom and volumes by 1.7% on average. Its competing phases and elements may have used any of our builds. Put on one zero, their energies agreed within 0.13 meV per atom in nine of ten, but about one magnetic run in fifty ended in another state."}}, "run_times": {"relaxation_and_ground_state": ["The learned potential PET-MAD, first guess at the structure, which DFT may not use (9 atoms): 10 s on 4 vCPUs (AMD EPYC).", "r²SCAN+rVV10 single point, 4 runs (9 atoms): from 5 s (96 k-points, light settings) to 12 s (36 k-points, spin-polarised) on 4 vCPUs (AMD EPYC), summing to 33 s.", "r²SCAN+rVV10 single point, 7 runs (spin-polarised): from 7 s (18 atoms, 48 k-points, light settings) to 30 s (9 atoms, 384 k-points) on 16 vCPUs, summing to 2.3 min.", "r²SCAN+rVV10 relaxation, 2 runs (9 atoms, spin-polarised): 22 s (150 k-points, 2 steps) and 30 s (80 k-points, 7 steps) on 16 vCPUs (Intel Xeon).", "r²SCAN+rVV10 single point with band energies, 2 runs (18 atoms, 192 k-points, spin-polarised): 49 s (bands at 84 k-points) and 62 s (bands at 27 k-points) on 16 vCPUs.", "Together these used 83 vCPU-minutes."]}}